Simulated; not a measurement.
{"formula": "Al8O5(BO4)(BO3)3", "space_group": "C2/m", "property": "band gap under pressure", "method": {"name": "r²SCAN, from cells of slightly less and more volume with the shape and atoms relaxed, at 0 K", "program": "dft", "known_error": "In our tests of r²SCAN on nine mostly stiff crystals without moments, the gap's dE/d ln V was on average 1.0 eV from the measured one and its dE/dP 7 meV per GPa, though a soft crystal's error per GPa can be many times that."}, "notes": ["The remaining notes are on the crystal's structure and ground state.", "The gap in r²SCAN is typically 20 to 30% too narrow, by our tests."], "structure": {"cell": {"a": 14.753, "b": 5.536, "c": 15.057, "beta": 91.1}, "sites": [["Al", "4e", 0.25, 0.25, 0], ["Al", "4f", 0.25, 0.25, 0.5], ["Al", "4i", 0.0694, 0, 0.0687], ["Al", "4i", 0.1704, 0, 0.3442], ["Al", "4i", 0.3062, 0, 0.1583], ["Al", "4i", 0.362, 0, 0.3371], ["Al", "8j", 0.0014, 0.2439, 0.7554], ["B", "4i", 0.1115, 0, 0.6127], ["B", "4i", 0.1234, 0, 0.8827], ["B", "4i", 0.3726, 0, 0.6304], ["B", "4i", 0.3986, 0, 0.8963], ["O", "4i", 0.0565, 0, 0.9512], ["O", "4i", 0.0703, 0, 0.2835], ["O", "4i", 0.0734, 0, 0.7992], ["O", "4i", 0.1798, 0, 0.5516], ["O", "4i", 0.1962, 0, 0.0622], ["O", "4i", 0.2591, 0, 0.2674], ["O", "4i", 0.2902, 0, 0.4329], ["O", "4i", 0.3328, 0, 0.9584], ["O", "4i", 0.4193, 0, 0.2239], ["O", "4i", 0.4334, 0, 0.6994], ["O", "8j", 0.0656, 0.2843, 0.1355], ["O", "8j", 0.0789, 0.2174, 0.6435], ["O", "8j", 0.1604, 0.286, 0.4045], ["O", "8j", 0.1813, 0.2162, 0.8937]], "relaxed_in": "r²SCAN", "starting_structure": "a calculated one from the Open Quantum Materials Database"}, "values": {"gap_slope_with_pressure_meV_per_GPa": 25.0, "gap_slope_with_log_volume_eV": -3.86, "least_direct_gap_slope_with_log_volume_eV": -3.64, "hydrostatic_bulk_modulus_GPa": 155}, "ground_state": {"method": "r²SCAN", "program": "dft", "energy_above_hull_meV_per_atom": 0, "band_gap_eV": 5.0, "magnetic_order": "none"}, "notes_on_the_results": {"notes": ["With 2% less and more volume (steps of 0.02 in ln V), and the shape and atoms relaxed, the pressure changes by +3.21 and −2.97 GPa, which is a bulk modulus of 155 GPa. Each 1% of volume changes a by 0.43%, b by 0.20% and c by 0.36%, and the angles too.", "The r²SCAN gap changes by +79 meV when squeezed and by −76 meV when stretched, so dE/d ln V is −3.86 eV and dE/dP is 25.0 meV per GPa.", "The least direct gap changes by +74 meV when squeezed and by −71 meV when stretched, so its dE/d ln V is −3.64 eV and its dE/dP is 23.5 meV per GPa."]}, "run_times": {"this_property": ["r²SCAN relaxation in a fixed cell, 7 runs (60 atoms, 80 k-points): from 36 s (2 steps) to 83 s (6 steps) on 16 vCPUs (AMD EPYC), summing to 6.9 min.", "r²SCAN single point with band energies, 3 runs (60 atoms, 16 k-points, bands at 36 k-points): 21 to 22 s each on 16 vCPUs (AMD EPYC), summing to 64 s.", "Together these used 2.1 vCPU-hours."]}}